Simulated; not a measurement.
{"formula": "ZrV4Mo", "space_group": "F-43m", "property": "relaxed structure and formation energy", "method": {"name": "r²SCAN", "program": "dft", "known_error": "On alloys and other crystals with few anions or none in our tests, it missed measured formation enthalpies by 0.05 eV per atom and volumes by 1.5% on average. Its competing phases and elements may have used any of our builds. Put on one zero, their energies agreed within 0.13 meV per atom in nine of ten, but about one magnetic run in fifty ended in another state."}, "notes": ["A learned potential took the relaxation's first steps, and DFT finished it. No distortion of lower symmetry was looked for, except any that an order of spins or orbitals brings, so the crystal may be unstable against one.", "The hull is built from a list of measured and predicted phases of these elements, in the same method. Most of those were relaxed by a learned potential and then loosely by DFT, which in a few left the potential's cell as it was.", "In our tests the cohesive energies of 22 transition metals missed by 0.4 eV per atom on average, and a compound carries its elements' errors in proportion.", "The states at the Fermi level are averaged over about 0.1 eV.", "The formation energy is relative to ω-Zr (lower in r²SCAN than its usual form), bcc V and bcc Mo.", "Our list of phases has no other structure of this formula, so none was compared."], "caution": "Some of these results are doubtful; see the notes after them.", "values": {"formation_energy_eV_per_atom": 0.023, "energy_above_hull_meV_per_atom": 86, "cohesive_energy_eV_per_atom": 4.98, "band_gap_eV": 0.0, "states_at_fermi_level_per_eV_per_atom": 1.54, "unenhanced_sommerfeld_coefficient_mJ_per_K2_per_mol_of_atoms": 3.62, "density_g_per_cm3": 7.1, "volume_Å3_per_atom": 15.24, "magnetic_order": "ferromagnetic", "kind_of_order_is_decided_in_this_method": false, "net_moment_μB_per_formula_unit": 0.28, "dimensions_of_bonding": 3, "is_polar": false, "nearest_neighbours_Å": {"V–V": 2.52, "Zr–V": 2.96, "V–Mo": 2.97}, "neighbours": {"Zr": "12 V at 2.96 Å and 4 Mo at 3.10 Å", "V": "6 V (3 at 2.52 and 3 at 2.53 Å), 3 Zr at 2.96 Å and 3 Mo at 2.97 Å [icosahedron]", "Mo": "12 V at 2.97 Å and 4 Zr at 3.10 Å"}, "lowest_mixture_of_other_formulas": [{"formula": "V14Mo", "space_group": "P-1", "share_of_atoms": 0.577, "formation_energy_eV_per_atom": -0.04, "structure_is_from": "our own calculations"}, {"formula": "ZrVMo", "space_group": "Imma", "share_of_atoms": 0.385, "formation_energy_eV_per_atom": -0.104, "structure_is_from": "the Materials Project"}, {"formula": "Zr", "share_of_atoms": 0.038}], "energy_above_that_mixture_meV_per_atom": 86}, "structure": {"cell": {"a": 7.152}, "sites": [["Zr", "4a", 0, 0, 0], ["V", "16e", 0.6253, 0.6253, 0.6253], ["Mo", "4c", 0.25, 0.25, 0.25]], "relaxed_in": "r²SCAN", "before_relaxation": {"source": "a calculated one from the Alexandria database", "space_group": "F-43m", "cell": {"a": 7.183}, "sites": [["Zr", "4a", 0, 0, 0], ["V", "16e", 0.6251, 0.6251, 0.6251], ["Mo", "4c", 0.25, 0.25, 0.25]]}}, "notes_on_the_results": {"notes": ["Its moments are too faint for the states to be ranked, so the kind of order isn't decided.", "DFT often gives a metal weak moments that the real one lacks, so this one's may not be real."]}, "run_times": {"relaxation_and_ground_state": ["The learned potential PET-OMat, first guess at the structure, which DFT may not use (6 atoms): 7 s on 4 vCPUs (AMD EPYC).", "r²SCAN single point, 12 runs: from 9 s (6 atoms, 7×7×7 k-mesh, light settings) to 1.7 min (12 atoms, 216 k-points, spin-polarised, light settings) on 4 vCPUs (Intel Xeon), summing to 7.0 min.", "r²SCAN relaxation (6 atoms, 432 k-points, spin-polarised, 5 steps): 39 s on 4 vCPUs (Intel Xeon).", "r²SCAN single point with band energies (6 atoms, 1,024 k-points, bands at 96 k-points, spin-polarised): 72 s on 4 vCPUs (Intel Xeon).", "Together these used 36 vCPU-minutes."]}}